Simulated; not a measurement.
{"formula": "SrLaPd4Si4", "space_group": "P4/mmm", "property": "relaxed structure and formation energy", "method": {"name": "r²SCAN", "program": "dft", "known_error": "On alloys and other crystals with few anions or none in our tests, it missed measured formation enthalpies by 0.05 eV per atom and volumes by 1.5% on average. Its competing phases and elements may have used any of our builds. Put on one zero, their energies agreed within 0.13 meV per atom in nine of ten, but about one magnetic run in fifty ended in another state."}, "notes": ["A learned potential took the relaxation's first steps, and DFT finished it. No distortion of lower symmetry was looked for, except any that an order of spins or orbitals brings, so the crystal may be unstable against one.", "The hull is built from a list of measured and predicted phases of these elements, in the same method. Most of those were relaxed by a learned potential and then loosely by DFT, which in a few left the potential's cell as it was.", "In our tests the cohesive energies of 22 transition metals missed by 0.4 eV per atom on average, and a compound carries its elements' errors in proportion.", "The states at the Fermi level are averaged over about 0.1 eV.", "A label such as Si1 counts that element's sites, in the structure's order.", "Our list of phases has no other structure of this formula, so none was compared."], "structure": {"cell": {"a": 4.304, "c": 9.927}, "sites": [["Sr", "1a", 0, 0, 0], ["La", "1d", 0.5, 0.5, 0.5], ["Pd", "4i", 0, 0.5, 0.2501], ["Si", "2g", 0, 0, 0.3777], ["Si", "2h", 0.5, 0.5, 0.1266]], "relaxed_in": "r²SCAN", "before_relaxation": {"source": "a guess, made by putting other elements into another crystal's structure, and relaxing or resizing it with learned potentials", "space_group": "P4/mmm", "cell": {"a": 4.282, "c": 10.016}, "sites": [["Sr", "1a", 0, 0, 0], ["La", "1d", 0.5, 0.5, 0.5], ["Pd", "4i", 0, 0.5, 0.2527], ["Si", "2g", 0, 0, 0.3781], ["Si", "2h", 0.5, 0.5, 0.1249]]}}, "values": {"formation_energy_eV_per_atom": -0.857, "energy_above_hull_meV_per_atom": 3, "cohesive_energy_eV_per_atom": 4.94, "band_gap_eV": 0.0, "states_at_fermi_level_per_eV_per_atom": 0.53, "unenhanced_sommerfeld_coefficient_mJ_per_K2_per_mol_of_atoms": 1.25, "density_g_per_cm3": 6.9, "volume_Å3_per_atom": 18.39, "magnetic_order": "none", "dimensions_of_bonding": 3, "is_polar": false, "nearest_neighbours_Å": {"Si–Si": 2.43, "Pd–Si": 2.48, "La–Si": 3.28, "Sr–Pd": 3.29}, "neighbours": {"Sr": "8 Pd at 3.29 Å and 8 Si at 3.29 Å [2 more Si at 3.75 Å]", "La": "8 Si at 3.28 Å and 8 Pd at 3.28 Å [2 more Si at 3.71 Å]", "Pd": "4 Si (2 at 2.48 and 2 at 2.50 Å), 4 Pd at 3.04 Å, 2 La at 3.28 Å and 2 Sr at 3.29 Å", "Si1": "1 Si at 2.43 Å, 4 Pd at 2.50 Å and 4 La at 3.28 Å", "Si2": "4 Pd at 2.48 Å, 1 Si at 2.51 Å and 4 Sr at 3.29 Å"}, "lowest_mixture_of_other_formulas": [{"formula": "LaPd2Si2", "space_group": "I4/mmm", "share_of_atoms": 0.5, "formation_energy_eV_per_atom": -0.958, "structure_is_from": "the Materials Project"}, {"formula": "SrPd2Si2", "space_group": "I4/mmm", "share_of_atoms": 0.5, "formation_energy_eV_per_atom": -0.763, "structure_is_from": "the Materials Project"}], "energy_above_that_mixture_meV_per_atom": 3}, "notes_on_the_results": {"notes": ["The formation energy is relative to fcc Sr (ferromagnetic in r²SCAN, unlike the real metal; the moments lower that metal by about 8 meV per Sr atom), double hcp La, fcc Pd (ferromagnetic in r²SCAN, unlike the real metal; the moments lower that metal by about 10 meV per Pd atom) and diamond Si.", "The relaxed crystal is itself among the listed phases, one built by analogy with a form of LaCePd₄Si₄.", "No lower state came from starting with parallel spins."]}, "run_times": {"relaxation_and_ground_state": ["The learned potential PET-MAD, first guess at the structure, which DFT may not use (10 atoms): 11 s on 4 vCPUs (AMD EPYC).", "r²SCAN single point, 5 runs (10 atoms): from 8 s (192 k-points, light settings) to 16 s (486 k-points) on 4 vCPUs (AMD EPYC), summing to 61 s.", "r²SCAN relaxation (10 atoms, 196 k-points, 5 steps): 18 s on 4 vCPUs (AMD EPYC).", "r²SCAN single point with band energies (10 atoms, 256 k-points, bands at 126 k-points): 8 s on 16 vCPUs (AMD EPYC).", "Together these used 8.1 vCPU-minutes."]}}